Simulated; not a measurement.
{"material": "amorphous SiO₂/largely crystalline HfO₂ with an oxide layer of 50% Lu and 50% Y", "family": "dipole layers between amorphous silica and largely crystalline hafnia", "design": {"dopant": "Lu", "codopant": "Y", "share": 50}, "added_cations_1e14_per_cm2": {"Lu": 3.63, "Y": 3.63}, "method": "Learned potentials made this structure. NEP89 quenched the two films, and PET-MAD relaxed them, and then, with every mass set to 25 u, melted the middle of the stack at 5000 K, held it at 3200 K for 4.5 ps, cooled it to 1400 K in 9 ps and then to 100 K, and relaxed it. r²SCAN at 500 eV (PAW, Γ point, dipole correction) then relaxed it for up to 12 steps, towards 0.12 eV/Å. Atoms tagged 0 stayed where the potentials put them, and those tagged 2 moved as one body. The undoped stacks' and crystalline oxides' values were calculated beforehand in the DFT code, with the same PAW files. A threshold shift is the vacuum step of a blank, which is the same stack with a layer of HfO₂, less this stack's.", "check_against_measurements": "This method missed its check: for six elements, differences between mean shifts were 0.32 V off, where 0.25 was allowed and predicting no change gives 0.44. That supports a large change's direction, and not its size. The other quantities are unchecked. No measured shift was compared for Lu. Measured with Y alone, in other stacks: −0.14 V for 0.1 nm of its oxide, and −0.22 V for 0.7 nm (Zheng et al., IEEE Transactions on Electron Devices, 2022).", "limits": "There is no silicon channel, gate metal or fixed charge, and the layer was put at the interface by hand. The potentials have no explicit long-range electrostatics. PET-MAD's energies favour large dipoles more than r²SCAN's do, so it probably exaggerates differences between layers. The slab's free faces can set its gap. The melt's height is fixed by an assumed volume for each oxide, which the added thickness mostly repeats.", "note": "This is one small glass. Its step scatters from glass to glass by 0.6 to 1.2 V, depending on the layer, so only the mean of many is a prediction. A state's shares are as the DFT code divides it among the atoms, and another division would give other shares.", "zero_of_the_shifts": "The blank only adds HfO₂ to HfO₂, which should shift nothing, yet its vacuum step lies 0.26 ± 0.05 V from that of the stack with no layer, for an unknown cause. So the zero of these shifts is unsure by about that much, and those from the blank were mostly more negative than the measured ones.", "threshold_shift_of_all_cells_V": {"mean": -0.373, "standard_error": 0.077, "cells": 128, "mean_from_the_stack_with_no_layer": -0.108}, "r2SCAN": {"vacuum_step_hafnia_less_silica_eV": -0.9, "slab_gap_eV": 4.206, "highest_filled_state_shares": {"O": 0.89, "Si": 0.01, "Hf": 0.02, "Lu": 0.07, "Y": 0.01}, "lowest_empty_state_shares": {"O": 0.55, "Si": 0.01, "Hf": 0.17, "Lu": 0.18, "Y": 0.08}, "threshold_shift_V": -0.922, "largest_force_left_eV_per_angstrom": 0.1, "dopants": {"Lu": {"effective_coordination_number": 5.77, "oxygen_bond_angstrom": 2.224, "share_of_its_oxygens_on_Si": 0.15, "share_of_its_oxygens_on_Hf": 0.75}, "Y": {"effective_coordination_number": 4.51, "oxygen_bond_angstrom": 2.223, "share_of_its_oxygens_on_Si": 0.31, "share_of_its_oxygens_on_Hf": 0.54}}, "Si_O_Si_bridges": 45, "oxygens_on_one_Si": 6, "O_O_bonds": 0}, "structure_from_the_learned_potentials": {"cell_angstrom": [10.5, 10.5, 29.0], "elements": "O O Si O O O O O O Si Si Si Si O O Si O Si O O O Si Si O O Si O O Si O O O O Si O Si Si O O Si O O O O O O O O Si O O O Si O O O O Si Si Si Si O Si Si O O O O O Si O O Hf O O Hf O Hf Hf O O O Hf Hf O O Hf O Hf O Hf O O O Hf O Hf O O O O O Hf O O O O O O O O O O O O O O O O Hf O O Hf Hf O O O Hf O O Hf Hf O O O Hf O O Hf Hf O Hf Hf Hf O Lu Y O Lu O O Y O O O O O Lu Y O Y O O Lu", "tags": "11001001010010001110111011101010100111100110100101100101011000010011101021212121212121112222221211111221222211121111211111121122221122221221212211111111111111111111", "positions_angstrom": [[0.368, 2.438, 12.651], [4.352, 8.392, 9.834], [0.344, 5.976, 6.155], [9.718, 9.804, 5.343], [4.616, 2.78, 10.646], [4.152, 6.838, 7.842], [7.251, 0.693, 5.228], [9.893, 5.779, 13.643], [0.529, 8.757, 7.462], [6.918, 9.955, 11.338], [0.458, 9.596, 8.834], [3.5, 6.407, 6.414], [5.758, 5.585, 11.908], [6.832, 5.11, 6.705], [0.654, 3.058, 7.886], [5.507, 4.121, 6.573], [6.9, 10.237, 9.73], [9.609, 8.508, 11.216], [8.226, 5.205, 9.194], [6.113, 8.684, 7.847], [2.478, 0.295, 12.496], [5.62, 3.612, 9.66], [9.91, 5.475, 12.038], [4.323, 5.068, 5.958], [4.477, 10.173, 14.505], [1.821, 9.562, 11.618], [5.23, 4.283, 12.822], [5.189, 3.599, 8.081], [0.464, 2.132, 9.171], [5.562, 2.706, 5.701], [8.748, 4.429, 11.541], [8.28, 10.356, 7.431], [7.078, 0.769, 12.192], [6.818, 10.139, 8.114], [4.544, 0.043, 5.311], [3.411, 0.716, 13.82], [4.303, 3.065, 12.212], [5.572, 9.164, 11.887], [9.694, 9.041, 9.68], [5.759, 1.071, 5.864], [3.595, 9.379, 7.462], [4.577, 6.676, 11.958], [9.56, 2.624, 9.82], [9.48, 6.137, 7.084], [4.572, 1.804, 13.226], [8.721, 3.647, 7.435], [3.735, 7.748, 5.452], [1.684, 9.547, 9.984], [0.486, 8.895, 5.828], [1.582, 2.456, 10.288], [8.202, 8.14, 18.025], [1.92, 6.02, 6.632], [4.563, 8.34, 8.266], [9.788, 6.915, 11.288], [1.916, 9.595, 5.383], [5.732, 5.092, 10.351], [0.292, 7.362, 5.258], [4.375, 8.172, 11.424], [8.453, 3.797, 10.077], [8.717, 0.44, 5.959], [3.476, 9.358, 5.833], [0.119, 4.393, 5.676], [10.071, 3.192, 6.67], [1.322, 3.255, 11.704], [9.642, 1.796, 5.958], [0.574, 0.648, 8.458], [2.889, 8.418, 11.997], [5.051, 5.434, 17.939], [7.081, 2.962, 9.874], [8.234, 5.179, 7.572], [8.149, 8.925, 11.756], [5.866, 0.78, 7.461], [6.563, 5.871, 22.246], [2.776, 3.478, 12.406], [4.814, 6.984, 21.955], [8.22, 3.27, 15.877], [6.562, 4.498, 23.718], [4.76, 4.152, 19.6], [1.316, 3.207, 23.346], [9.698, 7.448, 16.036], [3.065, 4.498, 23.717], [6.536, 0.306, 20.061], [8.315, 8.458, 23.342], [3.03, 1.582, 18.516], [1.317, 9.713, 21.759], [1.356, 2.715, 18.049], [8.329, 4.138, 19.622], [10.265, 3.715, 15.691], [3.063, 5.871, 22.243], [3.064, 9.748, 23.718], [10.064, 0.624, 22.242], [10.064, 4.501, 23.719], [3.065, 2.057, 23.772], [6.565, 7.307, 23.771], [1.311, 9.323, 19.654], [1.316, 4.462, 21.762], [9.97, 6.869, 18.461], [10.065, 5.595, 20.098], [8.541, 1.942, 14.472], [4.58, 2.805, 18.041], [4.9, 8.035, 17.971], [8.313, 4.462, 21.763], [8.315, 3.207, 23.345], [8.323, 0.146, 18.051], [10.064, 2.059, 23.77], [3.064, 7.307, 23.768], [4.814, 1.736, 21.955], [10.064, 7.31, 23.77], [0.943, 5.456, 17.922], [2.447, 1.367, 14.9], [6.526, 8.262, 19.922], [8.313, 9.712, 21.758], [2.916, 5.985, 15.967], [10.002, 0.351, 20.059], [4.728, 0.128, 17.906], [3.197, 0.354, 20.124], [8.314, 6.987, 21.954], [2.997, 3.022, 19.97], [6.512, 5.61, 20.114], [10.181, 1.478, 18.35], [1.138, 8.007, 18.051], [6.576, 3.129, 19.709], [8.951, 9.394, 16.486], [6.564, 0.622, 22.245], [8.262, 5.57, 18.149], [1.406, 0.243, 18.275], [10.064, 9.75, 23.711], [1.316, 8.458, 23.342], [4.814, 9.709, 21.761], [1.316, 1.739, 21.955], [8.208, 9.484, 19.727], [1.274, 4.18, 19.577], [4.815, 4.46, 21.76], [6.565, 2.057, 23.771], [6.565, 9.748, 23.717], [4.815, 8.455, 23.344], [3.034, 5.524, 19.903], [8.314, 1.738, 21.954], [3.064, 0.622, 22.246], [6.55, 6.801, 18.499], [1.314, 6.987, 21.953], [4.784, 9.43, 19.625], [10.063, 5.873, 22.246], [4.815, 3.206, 23.344], [10.056, 3.035, 19.814], [6.449, 1.625, 18.162], [4.985, 5.235, 15.72], [7.22, 4.858, 15.306], [5.297, 9.12, 16.124], [3.068, 8.326, 19.776], [7.321, 9.645, 15.392], [7.896, 6.698, 14.447], [7.02, 6.226, 12.612], [0.796, 4.795, 11.517], [10.139, 0.451, 16.332], [9.962, 8.306, 19.906], [5.954, 7.15, 15.636], [6.657, 0.984, 14.189], [0.73, 5.649, 15.595], [0.294, 9.23, 12.123], [0.318, 1.835, 14.641], [6.479, 2.167, 16.054], [8.487, 2.773, 17.873], [2.958, 6.787, 18.139]]}, "structure_after_r2SCAN": {"cell_angstrom": [10.5, 10.5, 29.0], "elements": "O O Si O O O O O O Si Si Si Si O O Si O Si O O O Si Si O O Si O O Si O O O O Si O Si Si O O Si O O O O O O O O Si O O O Si O O O O Si Si Si Si O Si Si O O O O O Si O O Hf O O Hf O Hf Hf O O O Hf Hf O O Hf O Hf O Hf O O O Hf O Hf O O O O O Hf O O O O O O O O O O O O O O O O Hf O O Hf Hf O O O Hf O O Hf Hf O O O Hf O O Hf Hf O Hf Hf Hf O Lu Y O Lu O O Y O O O O O Lu Y O Y O O Lu", "tags": "11001001010010001110111011101010100111100110100101100101011000010011101021212121212121112222221211111221222211121111211111121122221122221221212211111111111111111111", "positions_angstrom": [[0.221, 2.54, 12.67], [4.305, 8.428, 9.827], [0.344, 5.976, 6.155], [9.718, 9.804, 5.343], [4.499, 2.73, 10.626], [4.152, 6.838, 7.842], [7.251, 0.693, 5.228], [9.626, 5.768, 13.517], [0.529, 8.757, 7.462], [6.839, 9.97, 11.31], [0.458, 9.596, 8.834], [3.5, 6.407, 6.414], [5.602, 5.561, 11.826], [6.832, 5.11, 6.705], [0.654, 3.058, 7.886], [5.507, 4.121, 6.573], [6.865, 10.234, 9.715], [9.507, 8.49, 11.159], [8.162, 5.162, 9.186], [6.113, 8.684, 7.847], [2.202, 0.341, 12.472], [5.531, 3.551, 9.656], [9.702, 5.468, 11.93], [4.323, 5.068, 5.958], [4.126, 10.117, 14.398], [1.718, 9.535, 11.612], [5.061, 4.277, 12.768], [5.189, 3.599, 8.081], [0.413, 2.124, 9.159], [5.562, 2.706, 5.701], [8.601, 4.342, 11.503], [8.28, 10.356, 7.431], [6.858, 0.822, 12.104], [6.818, 10.139, 8.114], [4.544, 0.043, 5.311], [3.106, 0.74, 13.804], [4.128, 3.06, 12.166], [5.538, 9.119, 11.897], [9.66, 9.069, 9.647], [5.759, 1.071, 5.864], [3.595, 9.379, 7.462], [4.425, 6.656, 11.889], [9.473, 2.567, 9.758], [9.48, 6.137, 7.084], [4.292, 1.805, 13.211], [8.721, 3.647, 7.435], [3.735, 7.748, 5.452], [1.652, 9.514, 9.983], [0.486, 8.895, 5.828], [1.477, 2.46, 10.315], [7.673, 7.834, 17.757], [1.92, 6.02, 6.632], [4.563, 8.34, 8.266], [9.588, 6.892, 11.149], [1.916, 9.595, 5.383], [5.594, 5.044, 10.292], [0.292, 7.362, 5.258], [4.311, 8.18, 11.411], [8.354, 3.724, 10.033], [8.717, 0.44, 5.959], [3.476, 9.358, 5.833], [0.119, 4.393, 5.676], [10.071, 3.192, 6.67], [1.168, 3.314, 11.684], [9.642, 1.796, 5.958], [0.574, 0.648, 8.458], [2.858, 8.487, 12.033], [4.564, 5.105, 17.676], [6.985, 2.893, 9.855], [8.234, 5.179, 7.572], [8.1, 9.004, 11.736], [5.866, 0.78, 7.461], [6.038, 5.515, 21.981], [2.63, 3.573, 12.357], [4.289, 6.629, 21.69], [7.804, 3.1, 15.718], [6.037, 4.142, 23.453], [4.258, 3.823, 19.34], [0.79, 2.852, 23.081], [9.263, 7.203, 15.873], [2.54, 4.142, 23.452], [6.022, -0.024, 19.794], [7.789, 8.102, 23.077], [2.523, 1.271, 18.231], [0.792, 9.357, 21.494], [0.839, 2.403, 17.778], [7.833, 3.82, 19.374], [9.813, 3.586, 15.519], [2.538, 5.515, 21.978], [2.538, 9.392, 23.453], [9.539, 0.269, 21.977], [9.539, 4.145, 23.454], [2.539, 1.702, 23.508], [6.039, 6.951, 23.506], [0.81, 8.99, 19.398], [0.79, 4.106, 21.497], [9.474, 6.554, 18.199], [9.537, 5.261, 19.828], [8.19, 1.738, 14.376], [4.085, 2.48, 17.796], [4.403, 7.718, 17.72], [7.787, 4.107, 21.498], [7.789, 2.851, 23.08], [7.845, -0.148, 17.809], [9.539, 1.703, 23.505], [2.538, 6.951, 23.503], [4.289, 1.38, 21.69], [9.539, 6.954, 23.505], [0.492, 5.166, 17.697], [2.149, 1.369, 14.907], [6.013, 7.926, 19.675], [7.787, 9.356, 21.493], [2.518, 5.754, 15.736], [9.483, 0.007, 19.82], [4.269, -0.198, 17.625], [2.703, 0.031, 19.844], [7.788, 6.631, 21.689], [2.481, 2.686, 19.696], [6.004, 5.279, 19.849], [9.684, 1.167, 18.154], [0.652, 7.696, 17.794], [6.076, 2.808, 19.457], [8.525, 9.145, 16.277], [6.038, 0.266, 21.98], [7.759, 5.242, 17.872], [0.898, -0.075, 18.044], [9.538, 9.395, 23.446], [0.79, 8.102, 23.077], [4.288, 9.353, 21.496], [0.79, 1.383, 21.69], [7.68, 9.152, 19.47], [0.775, 3.855, 19.317], [4.29, 4.104, 21.495], [6.04, 1.701, 23.506], [6.04, 9.392, 23.452], [4.289, 8.099, 23.079], [2.537, 5.19, 19.668], [7.789, 1.382, 21.689], [2.538, 0.266, 21.981], [6.047, 6.476, 18.242], [0.788, 6.631, 21.688], [4.279, 9.111, 19.364], [9.538, 5.517, 21.981], [4.29, 2.85, 23.079], [9.569, 2.706, 19.602], [5.956, 1.333, 17.91], [4.548, 4.931, 15.437], [6.81, 4.652, 15.071], [4.868, 8.831, 15.901], [2.57, 8.0, 19.526], [6.914, 9.36, 15.161], [7.526, 6.522, 14.387], [6.9, 6.22, 12.421], [0.621, 4.831, 11.42], [9.707, 0.193, 16.11], [9.441, 7.977, 19.631], [5.5, 6.863, 15.412], [6.287, 0.79, 14.08], [0.368, 5.477, 15.379], [0.216, 9.112, 12.098], [-0.05, 1.708, 14.562], [6.027, 2.027, 15.841], [8.019, 2.474, 17.669], [2.494, 6.466, 17.915]]}, "run_times": ["melt and quench of 2 cells with the learned potential PET-MAD, 64 runs (164 atoms): 2,047 to 5,212 s each on 4 vCPUs (AMD EPYC, Intel Xeon).", "r²SCAN relaxation, 128 runs (164 atoms): 135 to 1,045 s each on 16 vCPUs (AMD EPYC, Intel Xeon).", "HSE06 single point, 4 runs (164 atoms): 810 to 1,024 s each on 16 vCPUs (Intel Xeon)."]}